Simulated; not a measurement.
{"film": "amorphous LaAlO₃", "gas": "H₂S", "bond": "Al–O", "reaction": "Al–O + H₂S → Al–SH + H–O", "method": "Plane-wave PAW DFT in VASP 6.6.1, at Γ, in fixed periodic cells with one molecule and no spin. The learned potential PET-MAD, with D3(BJ), proposed paths from each bond's roomiest sides, chose the bonds that DFT repeats, and chose the optimiser's steps. r²SCAN+rVV10 converged every minimum and saddle on its own forces at 400 eV, and relaxed down both sides of each saddle. Vibrations, and the energies that an outcome or a doubt quotes, are also at those settings. The other energies are single points at those structures, at 600 eV and with harder PAW datasets for most non-metals, in r²SCAN+rVV10, r²SCAN, rev-vdW-DF2 and PBE0-D3(BJ), of which the last three may prefer other structures. The top and the products were also tried as a triplet and with opposed spins, in r²SCAN+rVV10.", "cells": "The film is modelled by 6 periodic cells, with no surface, which were chosen from 8 for a low energy and a wide gap. First the learned potential PET-MAD-S 1.6 quenched them from the melt at a median of about 60 K/ps, with springs to keep hot anions from pairing. r²SCAN, in an earlier build of our DFT code, then aged each by keeping whichever of over 100 local disturbances lowered it, and r²SCAN+rVV10 relaxed it to zero stress. This record uses 3 of them, with their atoms relaxed again in VASP.", "atoms_in_a_cell": {"Al": 21, "La": 21, "O": 63}, "check_against_measurements": "These reactions missed our check against the literature, which is thin, and covers only H₂O and H₂ at Si–O, Ge–O, Si–Si and Si–N. With zero-point energies, r²SCAN+rVV10's lowest energies of reaction were 0.5 to 1.6 eV under four measured enthalpies, in silica, a sodium silicate and amorphous silicon, with one sign right. That mean error of 1.1 eV, or 530% of their size, misses both our first mark of 35% and the looser 0.3 eV that replaced it. Looking afterwards, we found each measured value between our lowest and typical ones, so these quickly made cells' most strained bonds are probably weaker than those that such measurements see. Only two of three measured orders were right, as H₂ came out harder to free from silicon than from its nitride. Two barriers met their mark of 25% on average, which says little: H₂'s release from silicon was 36% too high, and SiO₂'s typical barrier for H₂O matched a value that a model only extrapolates from the growth of cracks.", "known_errors": "In 14 such reactions of small molecules, all four functionals put the top too low against CCSD(T), by 0.16 to 0.23 eV on average (12 to 18%). So their agreement doesn't bound the error, and a rate may be 10³ to 10⁴ times too high at 25 °C, though tunnelling would raise the true one. Their energies of reaction were 0.03 to 0.05 eV off (4 to 8%). At 26 bonds in films, none of them a sulphide or selenide, our second DFT code agreed in r²SCAN+rVV10 to about 0.01 eV (1 to 2%). So did a 2×2×2 mesh, but for In₂O₃ and silicon's Si–Si, where it was 0.05 to 0.08 eV higher (3 to 13%). The search can miss the molecule's lowest pose near a bond, which leaves a barrier too low. The rest is by the learned potential. In a cell twice as wide, tops moved by 0.05 eV on average (3%) and products by 0.08 eV (13%), mostly down. The choice of random bonds leaves a typical value unsure by about 0.2 eV (11% of a top, and 27% of an energy of reaction), and a lowest value depends on these cells' few most strained bonds. The search is less sure in a film with a metal. In three of six such cases, twice the effort found a top or products 0.3 to 0.4 eV lower (about half the lowest values' mean size). It moved medians by up to 0.4 eV (45% of their mean size) for H₂O, and by up to 1.9 eV (160%) for HBr in Al₂O₃, so a large molecule's typical values in a dense film mean little.", "definitions": "The molecule H–Y splits across one of the film's bonds M–X, to give M–Y and X–H. Here M is Al, X is O, and Y is the molecule's S. At a metal, Y usually ends among several cations, of which M is only one and needn't be the nearest, so a film's different bonds can give much the same products. Energies over the free gas include the strain of making room in a cell of fixed volume, which a surface would spare, and which can outweigh the bonds' own energies in a dense film or for a large molecule. The molecule reacts alone, inside the film. A second molecule, a surface, a charge or a radical can lower the barrier greatly. Other reactions, as where H goes to an atom that isn't bonded to M, weren't searched, and may be easier or end lower. These products too may lie lower once they have moved further apart. The top is the path's highest saddle, and the barrier counts from the lowest minimum found before it, which is usually the intact molecule near the bond or bound to M. Its way through the film to that minimum isn't included, and may be the slower step. The potential also proposed other forms of the molecule and of the products near the path's two ends, and the ways between those and the path weren't followed. The energy of reaction is that of the products' lowest form found. Where the film relaxed lower once the gas was taken away, energies count from that. Rates are for one bond, by harmonic transition-state theory, with no tunnelling or back reaction. Only the molecule, M, X and X's own H vibrate, none more softly than 60 cm⁻¹. A prefactor goes with the barrier as given, and so holds the zero-point term. The rate at 1 bar is the rate once there times the chance that a molecule is there, in equilibrium with an ideal gas, and free energies have each gas at 1 bar. The film needn't last at these temperatures.", "search": "The cells have 257 such bonds. The potential searched 24 at random, and 24 more whose tops or products were their cell's lowest in a quicker look at the rest. At the random ones it found products that didn't last at 8, the molecule falling apart once it was put there at 7, other bonds reacting too or instead at 5, a saddle at 3 and no path at 1. Those counts aren't DFT's.", "summary_eV": {"the lowest top over the free gas": {"note": "Of the 5 bonds studied, the molecule falls apart with no barrier once it's put there at 3 and falls apart from a start with the bond already open at 1. The lowest start from which it falls apart lies about 0.9 eV over the free gas, in r²SCAN+rVV10."}, "the barrier at the bond with the lowest top": {"note": "Of the 5 bonds studied, the molecule falls apart with no barrier once it's put there at 3 and falls apart from a start with the bond already open at 1."}, "the lowest energy of reaction": {"r²SCAN+rVV10": 0.05, "r²SCAN": 0.49, "rev-vdW-DF2": 0.21, "PBE0-D3(BJ)": -0.26, "note": "M and X stay bonded. With the gas taken from the path's start, the film relaxes to a form 0.30 eV over its first, so energies over the bare film may be too high by as much."}, "a typical top over the free gas": {"note": "Of the 3 typical bonds studied, the molecule falls apart with no barrier once it's put there at 2 and falls apart from a start with the bond already open at 1."}, "a typical barrier": {"note": "None is given at a metal, where it would mostly measure dragging a bound molecule from another cation to a crowded bond."}, "a typical energy of reaction": {"r²SCAN+rVV10": 1.96, "r²SCAN": 2.38, "rev-vdW-DF2": 2.02, "PBE0-D3(BJ)": 1.63, "note": "It's over 3 bonds. The potential found a path of this reaction's own at only 10 of 24 random bonds. M and X stay bonded at 2 of them. A doubt at one of them: With the gas taken from the path's start, the film relaxes to a form 1.17 eV over its first, so energies over the bare film may be too high by as much. A doubt at one of them: With the gas taken from the path's start, the film relaxes to a form 0.77 eV over its first, so energies over the bare film may be too high by as much."}}, "methods_agree_on": {"the sign of the lowest energy of reaction": false, "the sign of a typical energy of reaction": true, "the order of their energies of reaction": true}, "bonds": [{"cell": 1, "atoms_M_and_X": [3, 84], "chosen_for": "being typical", "outcome": "Once put beside the bond, the molecule falls apart with no barrier. It was let go from a structure that the potential had relaxed with the molecule held together, which is no minimum, and which r²SCAN+rVV10 at 400 eV puts about 3.5 eV over the free gas. M and X stay bonded in the products.", "over_the_free_gas_and_the_bare_film_eV": {"products": {"r²SCAN+rVV10": 2.07, "r²SCAN": 2.5, "rev-vdW-DF2": 2.0, "PBE0-D3(BJ)": 1.79}}, "r²SCAN+rVV10": {"zero-point_energies_to_add_eV": {"products": 0.19}, "bare_film": {"M's_neighbours_Å": "O 1.74, O 1.76, O 1.76, O 1.78", "X's_neighbours_Å": "Al 1.76, Al 1.80, La 2.51", "angles_at_X_from_M_degrees": [120, 134], "distances_Å": {"M–X": 1.76}, "Bader_charges": {"M": 2.46, "X": -1.63}, "gap_at_Γ_eV": {"r²SCAN+rVV10": 3.95, "PBE0-D3(BJ)": 5.87}}, "products": {"distances_Å": {"M–X": 1.87, "M–Y": 2.71, "Y–H": 3.11, "X–H": 0.99}, "Bader_charges": {"M": 2.46, "X": -1.53, "Y": -0.71, "H": 0.65}, "Y's_neighbours_Å": "H 1.37, Al 2.46, Al 2.51, Al 2.71, La 2.85, La 2.89, La 3.13", "other_bonds_changed": {"made": {"Al–O": 1, "Al–S(Y)": 2, "La–S(Y)": 3}}, "gap_at_Γ_eV": {"r²SCAN+rVV10": 3.85, "PBE0-D3(BJ)": 5.71}}, "atoms_about_M_in_the_products_Å": "Al(M) 0.00 0.00 0.00; O 0.26 0.79 1.52; O 1.23 -1.21 -0.27; O -1.45 -0.94 -0.37; O(X) 0.49 1.16 -1.39; H(H) -0.12 1.29 -2.16; S(Y) -1.86 1.95 0.33; Al 2.13 2.11 -1.34; O 2.86 1.99 0.21; La 2.03 -1.06 -2.66; La -3.04 0.41 -1.76; H -2.92 2.62 -0.20; O -1.76 2.11 -2.83; O 0.31 3.82 1.14; O 3.07 1.17 -2.44; La -0.63 3.82 -1.49; O -4.29 0.56 0.37; O 1.63 3.58 -2.19; Al -1.42 4.06 1.52; Al -3.96 1.76 1.70; O -2.79 3.20 2.46; O 1.05 1.12 -4.74; O -1.93 4.84 0.02", "rates": {"25 °C": {"free_energy_of_reaction_eV": 2.75}, "400 °C": {"free_energy_of_reaction_eV": 3.43}, "900 °C": {"free_energy_of_reaction_eV": 4.3}}}}, {"cell": 1, "atoms_M_and_X": [16, 83], "chosen_for": "being typical", "outcome": "With the bond already open, the molecule falls apart. It was let go from a structure that the potential had relaxed with the molecule held together, which is no minimum, and which r²SCAN+rVV10 at 400 eV puts about 3.7 eV over the free gas. ", "over_the_free_gas_and_the_bare_film_eV": {"products": {"r²SCAN+rVV10": 2.56, "r²SCAN": 2.94, "rev-vdW-DF2": 2.64, "PBE0-D3(BJ)": 2.03}}, "r²SCAN+rVV10": {"zero-point_energies_to_add_eV": {"products": 0.17}, "bare_film": {"M's_neighbours_Å": "O 1.74, O 1.74, O 1.75, O 1.78", "X's_neighbours_Å": "Al 1.78, Al 1.83, La 2.47, La 2.62", "angles_at_X_from_M_degrees": [95, 100, 135], "distances_Å": {"M–X": 1.78}, "Bader_charges": {"M": 2.47, "X": -1.58}, "gap_at_Γ_eV": {"r²SCAN+rVV10": 3.95, "PBE0-D3(BJ)": 5.87}}, "products": {"distances_Å": {"M–X": 3.55, "M–Y": 2.43, "Y–H": 2.35, "X–H": 0.97}, "Bader_charges": {"M": 2.48, "X": -1.46, "Y": -0.75, "H": 0.61}, "Y's_neighbours_Å": "H 1.35, Al 2.43, Al 2.70, La 2.88, La 3.12, La 3.14, La 3.53", "other_bonds_changed": {"made": {"Al(M)–O": 1, "Al–S(Y)": 1, "La–S(Y)": 3, "La–O": 1}, "parted": {"La–O": 4, "La–O(X)": 1}}, "gap_at_Γ_eV": {"r²SCAN+rVV10": 3.46, "PBE0-D3(BJ)": 5.29}}, "atoms_about_M_in_the_products_Å": "Al(M) 0.00 0.00 0.00; O 1.11 0.97 -0.99; O 1.10 -1.02 0.99; O -1.70 0.45 0.34; O -0.72 -1.15 -1.19; S(Y) -0.06 1.56 1.86; H(H) 2.12 0.98 1.22; Al 0.24 1.68 -2.31; Al 2.76 -1.55 1.09; H 0.92 1.85 2.73; O(X) 2.94 1.49 1.31; La 2.90 2.75 -0.87; O 2.24 0.81 3.83; O 4.35 -0.76 1.08; Al -1.69 1.81 4.00; La 0.45 4.38 2.14; Al 3.35 2.06 2.99; O 4.82 1.60 -0.57; O -0.59 3.20 4.00; Al 5.10 0.85 0.97; O 2.60 3.67 3.06; O 5.11 2.13 2.25", "rates": {"25 °C": {"free_energy_of_reaction_eV": 3.22}, "400 °C": {"free_energy_of_reaction_eV": 3.87}, "900 °C": {"free_energy_of_reaction_eV": 4.7}}}, "doubts": ["Some of these results are doubtful; see the notes after them."], "notes_on_the_results": {"doubts": ["With the gas taken from the path's start, the film relaxes to a form 1.17 eV over its first, so energies over the bare film may be too high by as much."]}}, {"cell": 2, "atoms_M_and_X": [4, 60], "chosen_for": "a low top and low products", "outcome": "Once put beside the bond, the molecule falls apart with no barrier. It was let go from a structure that the potential had relaxed with the molecule held together, which is no minimum, and which r²SCAN+rVV10 at 400 eV puts about 0.9 eV over the free gas. M and X stay bonded in the products.", "over_the_free_gas_and_the_bare_film_eV": {"products": {"r²SCAN+rVV10": 0.05, "r²SCAN": 0.49, "rev-vdW-DF2": 0.21, "PBE0-D3(BJ)": -0.26}}, "r²SCAN+rVV10": {"zero-point_energies_to_add_eV": {"products": 0.16}, "bare_film": {"M's_neighbours_Å": "O 1.73, O 1.75, O 1.76, O 1.80", "X's_neighbours_Å": "Al 1.80, La 2.34, La 2.45", "angles_at_X_from_M_degrees": [105, 107], "distances_Å": {"M–X": 1.8}, "Bader_charges": {"M": 2.48, "X": -1.5}, "gap_at_Γ_eV": {"r²SCAN+rVV10": 4.14, "PBE0-D3(BJ)": 6.0}}, "products": {"distances_Å": {"M–X": 1.83, "M–Y": 2.88, "Y–H": 2.02, "X–H": 0.99}, "Bader_charges": {"M": 2.49, "X": -1.43, "Y": -0.72, "H": 0.58}, "Y's_neighbours_Å": "H 1.36, La 2.79, Al 2.80, Al 2.88", "other_bonds_changed": {"made": {"Al–O": 1, "La–O": 6, "La–S(Y)": 1}, "parted": {"La–O": 2, "La–O(X)": 1}}, "gap_at_Γ_eV": {"r²SCAN+rVV10": 4.06, "PBE0-D3(BJ)": 5.77}}, "atoms_about_M_in_the_products_Å": "Al(M) 0.00 0.00 0.00; O 0.16 0.88 -1.51; O 1.66 0.00 0.61; O -1.03 0.13 1.44; O(X) -0.25 -1.76 -0.43; H(H) -0.91 -1.68 -1.15; S(Y) -2.51 -0.47 -1.34; H -2.88 -1.27 -0.31; La 1.53 -3.27 -0.63; O 0.23 -4.31 0.98; La -2.10 -3.90 0.39; O -0.70 -4.49 -1.68; O -4.29 1.89 -1.35; Al -4.91 0.56 -0.32; O -3.64 0.36 -3.94; La -4.37 -1.95 -2.79", "rates": {"25 °C": {"free_energy_of_reaction_eV": 0.7}, "400 °C": {"free_energy_of_reaction_eV": 1.36}, "900 °C": {"free_energy_of_reaction_eV": 2.19}}}, "doubts": ["Some of these results are doubtful; see the notes after them."], "notes_on_the_results": {"doubts": ["With the gas taken from the path's start, the film relaxes to a form 0.30 eV over its first, so energies over the bare film may be too high by as much."]}}, {"cell": 2, "atoms_M_and_X": [4, 95], "chosen_for": "a low top", "outcome": "The path has one saddle. The products' lowest form is 0.49 eV under the path's own end. M and X stay bonded in the products.", "over_the_free_gas_and_the_bare_film_eV": {"before the top": {"r²SCAN+rVV10": 1.01, "r²SCAN": 1.44, "rev-vdW-DF2": 1.08, "PBE0-D3(BJ)": 0.79}, "top": {"r²SCAN+rVV10": 1.06, "r²SCAN": 1.49, "rev-vdW-DF2": 1.14, "PBE0-D3(BJ)": 0.83}, "products": {"r²SCAN+rVV10": 0.21, "r²SCAN": 0.67, "rev-vdW-DF2": 0.32, "PBE0-D3(BJ)": -0.04}}, "barrier_eV": {"r²SCAN+rVV10": 0.05, "r²SCAN": 0.05, "rev-vdW-DF2": 0.06, "PBE0-D3(BJ)": 0.04}, "r²SCAN+rVV10": {"zero-point_energies_to_add_eV": {"before the top": 0.1, "top": 0.08, "products": 0.14}, "top's_imaginary_wavenumber_with_the_rest_of_the_film_held_per_cm": 207, "bare_film": {"M's_neighbours_Å": "O 1.73, O 1.75, O 1.76, O 1.80", "X's_neighbours_Å": "Al 1.73, Al 1.74, La 2.52", "angles_at_X_from_M_degrees": [114, 138], "distances_Å": {"M–X": 1.73}, "Bader_charges": {"M": 2.48, "X": -1.62}, "gap_at_Γ_eV": {"r²SCAN+rVV10": 4.14, "PBE0-D3(BJ)": 6.0}}, "before the top": {"distances_Å": {"M–X": 1.78, "M–Y": 2.7, "Y–H": 1.35, "X–H": 2.58}, "Bader_charges": {"M": 2.49, "X": -1.63, "Y": -0.05, "H": 0.04}, "Y's_neighbours_Å": "H 1.35, H 1.35, Al 2.70, La 2.92, La 3.33", "other_bonds_changed": {"made": {"Al–O": 1, "La–O": 6, "La–S(Y)": 2}, "parted": {"La–O": 3}}, "gap_at_Γ_eV": {"r²SCAN+rVV10": 4.19, "PBE0-D3(BJ)": 6.04}}, "top": {"distances_Å": {"M–X": 1.79, "M–Y": 2.77, "Y–H": 1.35, "X–H": 1.9}, "Bader_charges": {"M": 2.49, "X": -1.61, "Y": -0.1, "H": 0.09}, "other_bonds_changed": {"made": {"Al–O": 1, "La–O": 6, "La–S(Y)": 2}, "parted": {"La–O": 3}}, "gap_at_Γ_eV": {"r²SCAN+rVV10": 4.2, "PBE0-D3(BJ)": 6.05}}, "products": {"distances_Å": {"M–X": 1.92, "M–Y": 2.71, "Y–H": 3.88, "X–H": 1.0}, "Bader_charges": {"M": 2.49, "X": -1.53, "Y": -0.88, "H": 0.63}, "Y's_neighbours_Å": "H 1.38, Al 2.71, La 2.92, La 3.48", "other_bonds_changed": {"made": {"Al–O": 1, "La–O": 5, "La–S(Y)": 1}, "parted": {"La–O": 4}}, "gap_at_Γ_eV": {"r²SCAN+rVV10": 4.02, "PBE0-D3(BJ)": 5.71}}, "atoms_about_M_at_the_top_Å": "Al(M) 0.00 0.00 0.00; O 1.67 0.16 0.54; O -0.28 -1.73 -0.28; O -1.05 0.27 1.41; O(X) 0.02 0.93 -1.53; H(H) -1.30 -0.32 -2.03; S(Y) -2.35 -0.72 -1.29; Al -0.34 2.41 -2.39; H -3.11 0.23 -1.87; La 1.03 -0.25 -3.95; O -1.68 3.38 -1.77; O 0.91 3.65 -2.36; O -0.88 1.84 -3.98; O -1.24 -0.85 -4.51; Al -2.04 0.69 -4.65; La -4.44 -1.90 -2.90", "rates": {"25 °C": {"log10_prefactor_per_s": 13.1, "log10_rate_once_there_per_s": 12.1, "log10_rate_at_1_bar_per_s": -14.7, "its_range_over_the_methods": [-22.0, -10.9], "free_energy_of_reaction_eV": 0.83}, "400 °C": {"log10_prefactor_per_s": 13.0, "log10_rate_once_there_per_s": 12.6, "log10_rate_at_1_bar_per_s": -4.0, "its_range_over_the_methods": [-7.2, -2.3], "free_energy_of_reaction_eV": 1.48}, "900 °C": {"log10_prefactor_per_s": 13.0, "log10_rate_once_there_per_s": 12.8, "log10_rate_at_1_bar_per_s": -0.2, "its_range_over_the_methods": [-2.0, 0.8], "free_energy_of_reaction_eV": 2.29}}}, "doubts": ["Some of these results are doubtful; see the notes after them."], "notes_on_the_results": {"doubts": ["With the gas taken from the path's start, the film relaxes to a form 0.30 eV over its first, so energies over the bare film may be too high by as much, and the barrier off by as much."]}}, {"cell": 3, "atoms_M_and_X": [3, 76], "chosen_for": "being typical", "outcome": "Once put beside the bond, the molecule falls apart with no barrier. It was let go from a structure that the potential had relaxed with the molecule held together, which is no minimum, and which r²SCAN+rVV10 at 400 eV puts about 3.0 eV over the free gas. M and X stay bonded in the products.", "over_the_free_gas_and_the_bare_film_eV": {"products": {"r²SCAN+rVV10": 1.27, "r²SCAN": 1.69, "rev-vdW-DF2": 1.4, "PBE0-D3(BJ)": 1.08}}, "r²SCAN+rVV10": {"zero-point_energies_to_add_eV": {"products": 0.2}, "bare_film": {"M's_neighbours_Å": "O 1.72, O 1.74, O 1.81, O 1.83", "X's_neighbours_Å": "Al 1.72, La 2.44, La 2.48", "angles_at_X_from_M_degrees": [127, 127], "distances_Å": {"M–X": 1.72}, "Bader_charges": {"M": 2.47, "X": -1.54}, "gap_at_Γ_eV": {"r²SCAN+rVV10": 4.15, "PBE0-D3(BJ)": 6.04}}, "products": {"distances_Å": {"M–X": 1.87, "M–Y": 2.4, "Y–H": 2.48, "X–H": 0.97}, "Bader_charges": {"M": 2.48, "X": -1.45, "Y": -0.72, "H": 0.59}, "Y's_neighbours_Å": "H 1.36, Al 2.40, La 2.92, La 2.96, La 2.99", "other_bonds_changed": {"made": {"Al–O": 1, "Al–O(X)": 1, "La–S(Y)": 3, "La–O(X)": 1, "La–O": 1}, "parted": {"La–O(X)": 2}}, "gap_at_Γ_eV": {"r²SCAN+rVV10": 4.12, "PBE0-D3(BJ)": 5.92}}, "atoms_about_M_in_the_products_Å": "Al(M) 0.00 0.00 0.00; O -1.28 -1.09 -0.48; O 1.58 -0.90 -0.21; O -0.51 -0.02 1.78; O(X) -0.75 1.17 -1.26; S(Y) 1.09 2.00 0.75; H -0.23 2.19 1.05; H(H) -0.44 2.09 -1.21; O 0.40 -0.62 -2.83; Al 1.86 -1.14 -2.00; La -3.16 0.62 -0.27; Al -1.14 0.24 -3.17; O -2.88 0.09 -2.58; La 2.71 2.61 -1.69; O 3.77 2.02 0.49; O -1.03 1.79 -4.00; La 2.92 1.67 2.99; O 0.75 4.40 -1.30; La 0.23 4.80 1.17; O 1.38 3.70 3.14; La -0.44 4.14 -3.35", "rates": {"25 °C": {"free_energy_of_reaction_eV": 1.97}, "400 °C": {"free_energy_of_reaction_eV": 2.66}, "900 °C": {"free_energy_of_reaction_eV": 3.53}}}, "doubts": ["Some of these results are doubtful; see the notes after them."], "notes_on_the_results": {"doubts": ["With the gas taken from the path's start, the film relaxes to a form 0.77 eV over its first, so energies over the bare film may be too high by as much."]}}], "run_times": ["r²SCAN+rVV10 relaxation of the film alone, in VASP, 3 runs (105 atoms): 484 to 6,739 s each on 16 vCPUs (AMD EPYC, Intel Xeon).", "a search for the reaction's paths with the learned potential PET-MAD and D3(BJ), 3 runs (108 atoms): 3,880 to 5,937 s each on 8 vCPUs (Intel Xeon).", "r²SCAN+rVV10 search for the saddle and its two sides, in VASP, with the learned potential PET-MAD choosing the steps, 5 runs (108 atoms): 1,126 to 2,458 s each on 16 vCPUs (AMD EPYC, Intel Xeon).", "r²SCAN+rVV10 relaxation of the products, in VASP, with the learned potential PET-MAD choosing the steps, 5 runs (108 atoms): 491 to 1,580 s each on 16 vCPUs (AMD EPYC).", "single points in r²SCAN+rVV10, then rev-vdW-DF2, then r²SCAN, then PBE0-D3(BJ), in VASP, 11 runs (3 to 108 atoms): 213 to 10,388 s each on 16 vCPUs (AMD EPYC, Intel Xeon).", "r²SCAN+rVV10 vibrations of the reacting atoms, by finite differences, in VASP, 12 runs (105 to 108 atoms): 1,394 to 19,007 s each on 16 vCPUs (AMD EPYC, Intel Xeon).", "r²SCAN+rVV10 single points with no spin, opposed spins and as a triplet, in VASP, 6 runs (108 atoms): 2,488 to 5,446 s each on 16 vCPUs (AMD EPYC, Intel Xeon).", "r²SCAN+rVV10 relaxation of the film once the gas is taken out, in VASP, with the learned potential PET-MAD choosing the steps, 5 runs (105 atoms): 834 to 2,817 s each on 16 vCPUs (AMD EPYC, Intel Xeon).", "r²SCAN+rVV10 relaxation and vibrations of the free gas, in VASP (3 atoms): 383 s on 16 vCPUs (AMD EPYC)."]}